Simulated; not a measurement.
{"formula": "LiAsF6", "space_group": "R-3", "property": "point defect", "of": {"defect": "interstitial Li"}, "method": {"name": "r²SCAN supercell at one k-point, searched from several starting structures in PBEsol, corrected for its size, and set against HSE06's band edges", "program": "VASP 6.6.1, with our DFT code for the band edges and the permittivity, and pydefect 0.10.1 for the correction"}, "notes": ["Charges from +1 to −1 were calculated, in a supercell of 64 atoms whose images lie 9.9 Å apart. There, at one mean-value k-point, away from Γ, VASP relaxed seven defect structures with PBEsol, and then, with r²SCAN, the best at each charge that the defect held. A relaxation stops, often at its first step in the second functional, once it is predicted to gain under 4 meV more in the first or 8 meV in the second, and that gain is counted. One that runs out of steps may have up to 50 meV left. The size correction (after Kumagai and Oba) uses a static permittivity of 4.9 to 5.4 by axis.", "Only its likeliest places were calculated, so a lower one may have been missed. Only the nearest neighbours are listed, so longer bonds may be left out. HSE06 often makes so wide a gap too narrow, by a few tenths of an eV or, in the widest, by over 2 eV, so levels may lie further from one edge or both than is given, and one just inside the true gap may be missed. The edges' error also passes into the formation energies of charged states, and of those with a shallow or localised carrier.", "The remaining notes are on the crystal's structure and ground state.", "The gap of a halide in r²SCAN is typically 25 to 35% too narrow, by our tests."], "caution": "Some of these results are doubtful; see the notes after them.", "structure": {"cell": {"a": 4.943, "c": 13.069}, "sites": [["Li", "3a", 0, 0, 0], ["As", "3b", 0, 0, 0.5], ["F", "18f", 0.0289, 0.4009, 0.2435]], "relaxed_in": "r²SCAN", "starting_structure": "a calculated one from the Materials Project"}, "values": {"host_band_gap_eV": 8.38, "stable_charges": [1, 0], "further_charges_may_be_stable": true, "transition_levels": [{"charges": "+1/0", "above_valence_band_eV": 6.42, "below_conduction_band_eV": 1.95}], "formation_energy_with_fermi_level_at_valence_band_top_eV": {"+1": -4.46, "0": 1.96}, "formation_energy_with_fermi_level_in_mid_gap_eV": -0.27, "growth_for_these_energies": {"favours_the_defect": "most", "chemical_potentials_from_elements_at_0_K_eV": {"Li": -3.7}, "in_equilibrium_with": ["solid LiF from the Materials Project", "solid AsF₃ from the Materials Project"]}, "opposite_growth": {"chemical_potentials_from_elements_at_0_K_eV": {"Li": -6.32}, "in_equilibrium_with": ["F₂ gas at 1000 K and 1 bar", "solid AsF₅ from the Materials Project"], "adds_to_formation_energy_eV": 2.61}, "unpaired_electrons": {"+1": 0, "0": 1}, "capture_of_a_carrier": {"charge_before": 0, "captures": "hole", "zero_phonon_line_eV": 6.42, "relaxation_energy_eV": 2.39, "mean_phonon_energy_meV": 64, "huang_rhys_factor": 37.5, "classical_barrier_to_nonradiative_capture_eV": 1.7, "emission_peak_if_radiative_eV": 4.03, "emission_width_at_300_K_eV": 1.0}}, "ground_state": {"method": "r²SCAN", "program": "our DFT code", "energy_above_hull_meV_per_atom": 0, "magnetic_order": "none"}, "repeats": [{"of": "the study of a defect", "report": ["With r²SCAN, our DFT code recomputed the charge states that are stable or nearly so, on VASP's structures, with its own PAW files and elemental energies. The conditions of growth, the permittivity and HSE06's shift of the band edges weren't recomputed. Our DFT code's orbitals weren't examined, so VASP's runs decide which states count, and which of them move with a band edge. VASP's values are in brackets. Counting from the valence-band top, it has (+1/−1) at 6.54 eV, where VASP has (+1/0) at 6.42 eV; (0/−1) at 6.53 eV. The defect's formation energy in mid-gap is −0.26 eV (−0.27 eV), and its cost there from its element is −3.97 eV (−3.98 eV), and its emission peaks at 4.09 eV (4.03 eV). The band is 1.02 eV wide (1.00 eV) at 300 K, but that keeps the phonons' energy from VASP's forces. The light is that of the transition that was picked from VASP's levels, and its relaxation is 2.47 eV (2.39 eV).", "The repeat doesn't remove any doubt that the notes give."], "run_times": {"this_calculation": ["Our DFT code, r²SCAN single point, 5 runs (1 k-point): from 25 s (65 atoms, charged cell) to 41 s (65 atoms, spin-polarised) on 4 vCPUs (Intel Xeon), summing to 2.4 min.", "pydefect, finite-size charge corrections, 3 runs: 2 s each on 4 vCPUs (AMD EPYC), summing to 6 s.", "Our DFT code, r²SCAN single point with band energies (8 atoms, 6×6×6 k-mesh, bands at 26 k-points): 11 s on 4 vCPUs (Intel Xeon).", "Together these used 11 vCPU-minutes."]}}], "notes_on_the_results": {"notes": ["Aligned by the mean electrostatic potential, HSE06's valence-band top lies 1.18 eV below r²SCAN's, and its conduction-band bottom 0.56 eV above r²SCAN's, whose gap is 6.64 eV with the supercell's settings. Unless it is said below, a deep level stays put while those edges move, so its depth changes by that edge's shift.", "At a charge of +1, it has 6 F at 1.95 to 2.20 Å. At a charge of 0, with one unpaired electron and 33% of the atoms' spin on one As, it has 6 F at 2.01 Å. At a charge of −1, it has 6 F at 1.89 to 2.09 Å.", "From its element at 0 K, whatever else that would form, it costs 3.70 eV less.", "At a charge of 0 the defect can capture a hole from the valence-band top, which frees 6.42 eV. The atoms then move, by 2.2 amu^½ Å in mass-weighted distance, and give 2.39 eV to phonons, so the emission peaks at 4.03 eV. Of that relaxation, 0.52 eV is the correction for the cell's size, mostly for the ions' polarisation beyond it. The motion and its forces are only those within the cell. By the forces that set off that motion, the phonons' mean energy is 64 meV, and so the Huang–Rhys factor is 37. That makes the band 0.92 eV wide at half its height in the cold, and 1.00 eV at 300 K. The two states' parabolas cross 1.7 eV up, which is the classical barrier to capture without light. Any error in HSE06's gap passes into these energies. Stiff modes rule the phonons' mean energy, so the Huang–Rhys factor is a lower bound. The hole is taken from its band's edge, though by this method it first traps itself in this crystal, by 1.85 eV, which would lower the zero-phonon line by as much. In our tests in GaN, this method's emission peaks were 0.15 to 0.9 eV too low.", "At a charge of −1 the defect has more electrons than its kind usually holds. The extra electrons may be trapped on the host's atoms beside it, and no run shows whether they would be lower if trapped far away.", "A charge more negative than 0 would be unusual for this defect, and isn't counted. Whether a charge more negative than 0 is stable isn't known, since that turns on an energy that this method can't give.", "These numbers aren't settled, and are only for information. With the Fermi level at the valence-band top, the formation energy came out at 8.49 eV at a charge of −1. Counted from the valence-band top, the runs put the level (0/−1) at 6.53 eV.", "F₂ is taken as no richer than at 1000 K and 1 bar, and all else is at 0 K. With the Fermi level less than 4.46 eV above the valence-band top its energy is below zero, so it would form until it had pushed the Fermi level back."], "on_the_method": {"known_error": "This sort of defect wasn't checked systematically, but donors' levels deeper than 0.1 eV were 0.4 eV from measured ones on average, and anion vacancies' 0.6 eV; formation energies were 0.5 eV off for Schottky and Frenkel pairs, nearly all in halides, and a like calculation of neutral oxygen vacancies was 0.8 eV off."}}, "run_times": {"this_property": ["Our DFT code, r²SCAN single point (8 atoms, 100 k-points): 5 s on 4 vCPUs (Intel Xeon).", "Our DFT code, HSE06 single point with band energies (8 atoms, 4×4×4 k-mesh, bands at 2 k-points): 12 s on 16 vCPUs (Intel Xeon).", "Our DFT code, r²SCAN single point with band energies (8 atoms, 6×6×6 k-mesh, bands at 4 k-points): 7 s on 4 vCPUs (Intel Xeon).", "Our DFT code, r²SCAN DFPT Γ-point phonons, permittivity and Born charges with their ground state (8 atoms, 100 k-points, further k-points of its own for the field's response): 9 s on 16 vCPUs (AMD EPYC).", "pydefect, finite-size charge corrections, 9 runs: 2 to 3 s each on 4 vCPUs, summing to 25 s.", "Its runs, timed or not, include those on the perfect crystal, and any on an element, but not those behind its hull of competing phases."]}}